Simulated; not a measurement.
{"formula": "Rb2YInCl6", "space_group": "P2_1/c", "property": "Bader charges", "method": {"name": "r²SCAN+rVV10, with Bader's analysis of the density", "program": "our DFT code", "known_error": "In our tests on over 100 crystals, our DFT code's and VASP's mean charges of an element differed by 0.01 e in the median, and by about 0.3 e at most, in perchlorates, where our DFT code's match a calculation with all the electrons."}, "notes": ["A Bader charge is not an oxidation state: in a salt it's usually smaller, and in an alloy it also counts how the atoms share the space.", "Our own script averages the atoms' charges, and gives any maximum of the density on a bond between two like atoms of a non-metal or metalloid to those atoms.", "The remaining notes are on the crystal's structure and ground state.", "The gap of a halide in r²SCAN+rVV10 is typically 25 to 35% too narrow, by our tests."], "values": {"mean_charges_e": {"Rb": 0.87, "Y": 2.17, "In": 0.81, "Cl": -0.79}, "mean_basin_volumes_Å3": {"Rb": 28.4, "Y": 13.9, "In": 30.2, "Cl": 35.9}}, "structure": {"cell": {"a": 7.343, "b": 8.146, "c": 12.68, "beta": 122.44}, "sites": [["Rb", "4e", 0.2883, 0.084, 0.7509], ["Y", "2a", 0, 0, 0], ["In", "2d", 0.5, 0, 0.5], ["Cl", "4e", 0.1128, 0.044, 0.2329], ["Cl", "4e", 0.2216, 0.7223, 0.0623], ["Cl", "4e", 0.344, 0.1672, 0.0467]], "relaxed_in": "r²SCAN+rVV10", "starting_structure": "a calculated one from the Alexandria database"}, "ground_state": {"method": "r²SCAN+rVV10", "program": "our DFT code", "energy_above_hull_meV_per_atom": 35, "magnetic_order": "none"}, "run_times": {"this_property": ["Our DFT code, r²SCAN+rVV10 single point with Bader charges (20 atoms, 60 k-points): 28 s on 16 vCPUs (Intel Xeon)."]}}